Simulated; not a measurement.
{"formula": "Ru2PdAl3", "space_group": "Cmmm", "property": "electric field gradients and quadrupole couplings", "method": {"name": "r²SCAN", "program": "our DFT code", "known_error": "In our tests on 74 crystals, 83 quadrupole couplings of various elements lay typically 10% from the measured ones, and within 25% four times in five, though small ones can be far off."}, "notes": ["The gradients are for atoms at rest. Vzz is the tensor's principal value of largest size. A coupling is the size of eQVzz/h, for the isotope's tabulated quadrupole moment Q (Stone, IAEA, INDC(NDS)-0833, 2021). A site's number counts its element's sites in the structure's order.", "The gradient at Pd is what is left of large parts that cancel. In our repeats of gradients over 0.3 × 10²¹ V/m² that passed our other checks, our DFT code's and VASP's sizes differed by over a quarter at 3 of 36 sites of Pd and 12 of 55 of Pt."], "caution": "Some of these results are doubtful; see the notes after them.", "values": {"sites": {"Ru": {"Vzz_1e21_V_per_m2": -2.65, "asymmetry": 0.07, "isotope": "101Ru", "quadrupole_coupling_size_MHz": 29.5, "highest_NQR_line_MHz": 8.84}, "Pd": {"Vzz_1e21_V_per_m2": 7.73, "asymmetry": 0.21, "isotope": "105Pd", "quadrupole_coupling_size_MHz": 123, "highest_NQR_line_MHz": 36.7}, "Al1": {"Vzz_1e21_V_per_m2": 2.0, "asymmetry": 0.45, "Vzz_axis": "along a", "isotope": "27Al", "quadrupole_coupling_size_MHz": 7.09, "highest_NQR_line_MHz": 2.05}, "Al2": {"Vzz_1e21_V_per_m2": 0.86, "asymmetry": 0.88, "Vzz_axis": "along b", "isotope": "27Al", "quadrupole_coupling_size_MHz": 3.04, "highest_NQR_line_MHz": 0.819}}}, "structure": {"cell": {"a": 4.188, "b": 12.631, "c": 3.048}, "sites": [["Ru", "4i", 0, 0.3383, 0], ["Pd", "2a", 0, 0, 0], ["Al", "2c", 0.5, 0, 0.5], ["Al", "4j", 0, 0.1742, 0.5]], "relaxed_in": "r²SCAN", "starting_structure": "a guess, made by putting other elements into another crystal's structure, and relaxing or resizing it with learned potentials"}, "ground_state": {"method": "r²SCAN", "program": "our DFT code", "energy_above_hull_meV_per_atom": 0, "magnetic_order": "none"}, "notes_on_the_results": {"notes": ["By Löwdin's projections, Al1's p orbital along the axis of Vzz holds 0.68 electrons, and the two across it 0.74 each on average; Al2's p orbital along the axis of Vzz holds 0.70 electrons, and the two across it 0.72 each on average. These counts move charge from anions to cations, so they compare only between sites with like neighbours, and to about 0.03 electron. In our tests an imbalance of under 0.2 electron followed the gradient poorly.", "At Ru and Pd, a coarser mesh of k-points may change the gradient by up to a quarter, or by 0.04 × 10²¹ V/m² where it is small.", "Where the asymmetry is near 1, Vzz's sign and axis say little.", "The remaining notes are on the crystal's structure and ground state.", "Learned potentials relaxed some other structures of this formula and put them higher, and DFT didn't calculate them, so one may still be lower."]}, "run_times": {"this_property": ["Our DFT code, r²SCAN single point with electric field gradients (6 atoms, 5,100 k-points): 13 s on 16 vCPUs (AMD EPYC).", "Our DFT code, r²SCAN single point with electric field gradients (6 atoms, 2,304 k-points): 17 s on 4 vCPUs (AMD EPYC).", "Our DFT code, r²SCAN single point (6 atoms, 1,080 k-points): 11 s on 4 vCPUs (AMD EPYC).", "Together these used 5.3 vCPU-minutes."]}}